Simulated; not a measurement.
{"formula": "Ag2BeGeS4", "space_group": "I-4", "property": "point defect", "of": {"defect": "Be on Ge's site"}, "method": {"name": "r²SCAN supercell at one k-point, searched from several starting structures in PBEsol, corrected for its size, and set against HSE06's band edges", "program": "VASP 6.6.1, with our DFT code for the band edges and the permittivity, and pydefect 0.10.1 for the correction", "known_error": "This sort of defect wasn't checked systematically, but donors' levels deeper than 0.1 eV were 0.4 eV from measured ones on average, and anion vacancies' 0.6 eV; formation energies were 0.5 eV off for Schottky and Frenkel pairs, nearly all in halides, and a like calculation of neutral oxygen vacancies was 0.8 eV off."}, "notes": ["Charges from +4 to −2 were calculated, in a supercell of 48 atoms whose images lie 10.2 Å apart. There, at one mean-value k-point, away from Γ, VASP relaxed 20 defect structures with PBEsol, and then, with r²SCAN, the best at each charge that the defect held. A relaxation stops, often at its first step in the second functional, once it is predicted to gain under 4 meV more in the first or 8 meV in the second, and that gain is counted. One that runs out of steps may have up to 50 meV left. The size correction (after Kumagai and Oba) uses a static permittivity of 8.9 to 9.1 by axis.", "The remaining notes are on the crystal's structure and ground state.", "r²SCAN puts Cu's and Ag's filled d levels too high, so such a compound's gap is typically 0.6 to 1.1 eV too narrow, and can close."], "caution": "Some of these results are doubtful; see the notes after them.", "structure": {"cell": {"a": 5.67, "c": 9.837}, "sites": [["Ag", "2a", 0, 0, 0], ["Ag", "2c", 0, 0.5, 0.25], ["Be", "2b", 0, 0, 0.5], ["Ge", "2d", 0, 0.5, 0.75], ["S", "8g", 0.194, 0.2426, 0.6193]], "relaxed_in": "r²SCAN", "starting_structure": "a calculated one, made by putting other elements into a structure from the Materials Project or the Crystallography Open Database and relaxing it with the learned potential PET-OMat"}, "values": {"host_band_gap_eV": 2.66, "stable_charges": [0, -1, -2], "further_charges_may_be_stable": true, "transition_levels": [{"charges": "0/-1", "above_valence_band_eV": null, "below_conduction_band_eV": null}, {"charges": "-1/-2", "above_valence_band_eV": null, "below_conduction_band_eV": null}], "formation_energy_with_fermi_level_at_valence_band_top_eV": {"+2": 2.39, "0": 1.96, "-1": null, "-2": 3.62}, "formation_energy_with_fermi_level_in_mid_gap_eV": 0.96, "growth_for_these_energies": {"favours_the_defect": "most", "chemical_potentials_from_elements_at_0_K_eV": {"Be": -2.44, "Ge": -1.31}, "in_equilibrium_with": ["elemental S", "solid BeS from the Materials Project", "solid Ag₈GeS₆ from the Materials Project"]}, "opposite_growth": {"chemical_potentials_from_elements_at_0_K_eV": {"Be": -1.85, "Ge": 0.0}, "in_equilibrium_with": ["elemental Ag", "solid GeS₂ from the Materials Project"], "adds_to_formation_energy_eV": 0.72}, "unpaired_electrons": {"0": 0, "-1": 1, "-2": 0}}, "ground_state": {"method": "r²SCAN", "program": "our DFT code", "energy_above_hull_meV_per_atom": 0, "magnetic_order": "none"}, "notes_on_the_results": {"notes": ["Aligned by the mean electrostatic potential, HSE06's valence-band top lies 0.50 eV below r²SCAN's, and its conduction-band bottom 0.20 eV above r²SCAN's, whose gap is 1.96 eV with the supercell's settings. Unless it is said below, a deep level stays put while those edges move, so its depth changes by that edge's shift.", "It isn't clear whether one of its orbitals shifts with a band edge from r²SCAN to HSE06, which leaves its donor level (between 2.18 and 2.66 eV below the conduction-band bottom), its acceptor level (between 0.46 and 0.83 eV above the valence-band top) and its level (−1/−2) unsettled.", "At a charge of −2, it has 4 S at 2.12 Å, where Ge had 4 S at 2.23 Å. At a charge of −1, with one unpaired electron, it has 4 S at 2.12 Å, where Ge had 4 S at 2.23 Å. At a charge of 0, it has 4 S at 2.02 to 2.26 Å, where Ge had 4 S at 2.23 Å, and lies 0.4 Å off the site, and one S atom has moved 1.2 Å off its site.", "At a charge of −1 the defect can capture an electron from the conduction-band bottom, which frees 1.45 eV. Its luminescence isn't settled, since its level (−1/−2) turns on whether one of its orbitals moves with a band edge, which is in doubt, so these numbers are only for information. The atoms then move, by 1.0 amu^½ Å in mass-weighted distance, and give 0.10 eV to phonons, so the emission peaks at 1.35 eV. Of that relaxation, 0.07 eV is the correction for the cell's size, mostly for the ions' polarisation beyond it. The motion and its forces are only those within the cell. They relax too little within the cell for the phonons' energy to be told from noise, but by a classical estimate the band is 0.17 eV wide at half its height at 300 K. As it came, that energy is 48 meV, for a Huang–Rhys factor of 2.1, which is only for information. The two states' parabolas cross 4.4 eV up, which is the classical barrier to capture without light. Any error in HSE06's gap passes into these energies.", "At a charge of −2 at least one starting structure didn't settle, or rearranged the whole cell, and is left out.", "These further numbers aren't settled. A state at a charge of +1 isn't counted, since a carrier is too loosely held for this method to be trusted on its energy. If it is counted, then by r²SCAN's own states, at +3, +2, +1, 0, −1 and −2, (+1/0) lies 0.00 eV above the valence-band top. A carrier in a wide orbital is counted from its band edge there, and moves with it from r²SCAN to HSE06. The energy of a hole in a wide orbital depends on the cell. At its one k-point, the perfect crystal's highest filled level lies 0.06 eV below the valence-band top. At a charge of −1 the search for a trapped hole found one that is bound by 1.06 eV, but only 16% of it lies on its leading atom. The distortion that traps the hole costs 0.13 eV, so that its light would peak at 1.46 eV.", "These numbers aren't settled, and are only for information. With the Fermi level at the valence-band top, the formation energy came out at 2.41 eV at a charge of −1. Counted from the valence-band top, the runs put the level (0/−1) at 0.46 eV and the level (−1/−2) at 1.21 eV.", "With the Fermi level at the valence-band top, the formation energy is 3.13 eV at a charge of +3. By these runs that charge is never stable, and in a larger cell the defect may not keep it.", "With the Fermi level less than 0.85 eV below the conduction-band bottom its energy is below zero, so it would form until it had pushed the Fermi level back.", "At a charge of +2, where it isn't stable, the last carriers may be the band's own, which only so small a cell holds near the defect. This Be has no valence electron left to give once the defect's charge is −2, so at 0 the further holes are on the host's atoms, some of which may have formed a new bond. Only the nearest neighbours are listed, so longer bonds may be left out. HSE06 often makes so wide a gap too narrow, by a few tenths of an eV or, in the widest, by over 2 eV, so levels may lie further from one edge or both than is given, and one just inside the true gap may be missed. The edges' error also passes into the formation energies of charged states, and of those with a shallow or localised carrier."]}, "run_times": {"this_property": ["Our DFT code, r²SCAN single point (8 atoms, 4×4×4 k-mesh): 5 s on 4 vCPUs (AMD EPYC).", "Our DFT code, HSE06 single point with band energies (8 atoms, 4×4×4 k-mesh, bands at 2 k-points): 28 s on 16 vCPUs (AMD EPYC).", "Our DFT code, r²SCAN single point with band energies (8 atoms, 5×5×5 k-mesh, bands at 4 k-points): 7 s on 4 vCPUs (AMD EPYC).", "Our DFT code, r²SCAN DFPT Γ-point phonons, permittivity and Born charges with their ground state (8 atoms, 5×5×5 k-mesh, further k-points of its own for the field's response): 27 s on 16 vCPUs (AMD EPYC).", "pydefect, finite-size charge corrections, 29 runs: 2 to 3 s each on 4 vCPUs (AMD EPYC), summing to 65 s.", "Its runs, timed or not, include those on the perfect crystal, and any on an element, but not those behind its hull of competing phases."]}}